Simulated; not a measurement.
{"material": "amorphous Si₆₂Zr₂₃B₁₅ oxide", "nominal_atomic_percent": {"B": 5.13, "O": 65.81, "Si": 21.2, "Zr": 7.86}, "how_its_cells_were_made": "The learned potential PET-MAD-S 1.6 cooled 6 melts of about 100 atoms (starting temperature 4200 to 4500 K) at 110 to 120 K/ps, with its pressure corrected to DFT's, to 45% of their starting temperature, and then to 300 K in a few ps. VASP, in r²SCAN+rVV10 without spin, then relaxed each glass's atoms and volume at 0 K. Springs kept the hot anions from pairing. So fast a quench leaves more disorder than a real glass has, and the composition may really crystallise or unmix.", "cell": "Number 6 of 6. One cell's values scatter about the glass's.", "atoms_in_the_cell": {"B": 4, "O": 64, "Si": 21, "Zr": 8}, "structure": {"method": "A learned potential's quench, last relaxed in r²SCAN+rVV10 by our DFT code.", "cubic_cell_side_angstrom": 11.409, "positions_angstrom": {"B": [[0.42, 6.45, 0.13], [3.33, 10.86, 6.88], [2.57, 0.68, 8.91], [2.43, 9.69, 4.84]], "O": [[3.77, 9.79, 2.34], [4.49, 4.07, 9.08], [11.19, 10.37, 10.61], [10.49, 3.18, 11.07], [4.63, 10.55, 6.99], [2.09, 7.27, 3.12], [0.93, 7.7, 0.36], [6.93, 5.92, 2.73], [7.89, 4.43, 4.67], [7.74, 0.94, 8.16], [4.87, 3.57, 6.46], [1.89, 0.47, 10.06], [8.11, 0.09, 10.69], [8.2, 8.12, 2.71], [0.07, 5.96, 10.33], [6.29, 10.47, 2.08], [8.95, 10.66, 3.26], [2.59, 2.71, 4.52], [6.87, 7.34, 0.45], [4.05, 2.7, 11.21], [8.96, 10.08, 8.34], [3.72, 5.84, 4.62], [11.15, 0.94, 3.64], [11.1, 3.24, 2.19], [3.02, 8.51, 5.18], [5.35, 3.08, 3.35], [1.85, 10.47, 0.88], [2.73, 10.85, 5.61], [4.21, 0.16, 0.43], [9.38, 4.44, 8.52], [8.99, 9.83, 0.95], [9.91, 2.85, 5.83], [6.94, 4.04, 8.02], [8.91, 7.84, 10.32], [0.76, 4.12, 6.39], [9.35, 1.47, 1.41], [7.76, 6.46, 6.98], [9.54, 5.35, 2.74], [11.26, 2.58, 8.24], [5.85, 1.15, 10.07], [5.55, 8.01, 2.64], [5.24, 5.97, 7.51], [5.86, 8.29, 6.64], [7.66, 5.39, 10.29], [0.77, 1.43, 6.07], [9.4, 0.18, 6.15], [10.79, 8.73, 2.63], [7.13, 10.53, 6.37], [1.42, 6.58, 5.65], [7.69, 3.61, 2.15], [5.39, 9.89, 4.52], [0.4, 1.17, 0.66], [2.83, 0.86, 2.63], [6.22, 1.71, 1.19], [0.28, 5.66, 1.28], [3.29, 1.82, 8.76], [6.6, 7.52, 9.15], [10.29, 5.84, 5.85], [1.94, 3.79, 9.96], [0.46, 4.98, 3.87], [2.55, 11.15, 7.93], [7.51, 1.38, 3.39], [7.91, 2.74, 10.08], [1.57, 10.0, 3.85]], "Si": [[7.43, 1.23, 9.71], [11.37, 2.68, 6.65], [6.4, 7.09, 7.57], [8.34, 11.11, 7.26], [11.06, 4.83, 2.49], [7.52, 7.01, 10.4], [0.91, 11.34, 11.19], [6.91, 7.37, 2.07], [10.67, 2.27, 0.98], [8.0, 4.15, 9.31], [5.3, 9.57, 2.93], [5.05, 1.47, 0.03], [5.33, 4.38, 7.75], [9.3, 9.27, 2.48], [0.37, 5.37, 5.43], [8.06, 4.85, 3.12], [6.62, 2.51, 2.62], [5.75, 9.78, 6.09], [3.37, 3.12, 9.76], [3.21, 11.14, 1.61], [2.61, 7.01, 4.63]], "Zr": [[9.43, 1.11, 4.44], [8.76, 4.83, 6.44], [9.35, 9.77, 10.26], [11.39, 4.06, 9.61], [7.91, 0.12, 1.54], [1.61, 0.94, 4.32], [1.25, 8.65, 2.07], [4.07, 3.87, 4.67]]}}, "density": {"method": "The volume that VASP's r²SCAN+rVV10 gave after the learned potential's quench.", "known_error": "It was 4% from the measured density (root mean square) in 45 oxide glasses and dense films.", "caution": "Some of these results are doubtful; see the notes after them.", "g_per_cm3": 2.67, "notes_on_the_results": {"caution": ["In this cell, 7.8% of the volume lies over 2.2 Å from any atom, where another cell of this glass has 2%. Such holes can put the density, the conductivity and the dielectric constants far under a dense film's."]}}, "thermal_conductivity": {"method": "Calculated by the harmonic theory of Allen and Feldman, in r²SCAN+rVV10 without spin, by our plane-wave PAW DFT code. That relaxed the cell's atoms again at its volume, to 0.003 eV/Å, and found its force constants by perturbation theory, at 500 eV and Γ. They were interpolated to 4×4×4 wavevectors, with the long-ranged forces of the Born charges. A mode's diffusivity sums its couplings to the others by the heat flux, and we gave that sum's delta function a Gaussian's standard deviation of 1.5 meV, which is four spacings of the lower half of the modes. The modes have Bose–Einstein statistics, and the structure is frozen at every temperature. Anharmonicity, the long free paths of sound waves, any electrons' heat and a film's interfaces are left out.", "known_error": "It usually reads low, and it failed its check on films. For about 55 bulk oxide glasses at room temperature, it gave a median 0.8 of the measured value, and 0.65 to 1.1 for eight in ten. About a quarter of those were measured as diffusivities, which we multiplied by our own heat capacities. For 19 oxide and nitride films the median was 0.8 too, but that range was 0.5 to 1.6, and it predicted the changes between one laboratory's films no better than assuming none. In–Zn and In–Ga–Zn oxides read 0.45 to 0.75, and no oxide of Hf or Zr could be checked. Other temperatures are nearly unchecked, and the cold values can be much lower still, as Si₃N₄'s was at 100 K.", "at_300_k_w_per_m_k": 0.682, "along_x_y_and_z_at_300_k_w_per_m_k": [0.633, 0.691, 0.721], "by_temperature_w_per_m_k": {"100 K": 0.379, "150 K": 0.5, "200 K": 0.58, "250 K": 0.638, "300 K": 0.682, "400 K": 0.743, "500 K": 0.783, "600 K": 0.81}}, "dielectric_response": {"method": "Perturbation theory in r²SCAN+rVV10 by our DFT code, on a shifted 2×2×2 mesh, with the ions' part from the harmonic modes at Γ. One soft mode can dominate that part in a cell.", "known_error": "These weren't themselves checked against measurements. In 356 oxide cells both constants were a median 2% above those of a method in VASP, whose static constant erred by about 25% against measured oxides. That one was 1.6 to 1.8 times too high for five of nine films with much La or Zr, and only 0.4 to 0.6 of the four highest measured constants, those of Nb₂O₅, SrTa₂O₆, LaLuO₃ and a bismuth borate.", "electronic_dielectric_constant": 2.49, "static_dielectric_constant": 6.02, "mean_born_charges_e": {"B": 2.37, "O": -1.82, "Si": 3.39, "Zr": 4.45}}, "run_times": ["r²SCAN+rVV10 relaxation, perturbation theory with a field and Allen–Feldman sums in our DFT code (97 atoms): 468 s on 16 vCPUs (AMD EPYC)."]}